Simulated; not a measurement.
{"series": "Ions by the loss of Cl from HfHₙCl2, in the gas", "what_changes": "the number of H ligands, n", "about": "These values are gathered from the members' own records, and the series may have further members that aren't given here. A pair of members is compared in the methods that have both. The methods disagree on it if two put it in opposite orders, each by more than any stated margin, and it's otherwise too close to tell if one is within that margin. Signs are counted likewise. A percentage is null where the mean size is within the margin. Agreement between methods doesn't show that they're right.", "quantities": [{"quantity": "the threshold at 0 K of dissociative attachment, with the electron on what is lost, in eV", "methods_and_checks": ["A threshold is the least energy that an electron has to bring for the parts at rest, with no barrier or resonance calculated, and a negative one means that the step gives out energy. Single points in PySCF, in a triple-zeta basis with diffuse functions (quadruple zeta for CCSD(T)), on ωB97X-D3(BJ) structures, with a shared spin–orbit shift and, unless the value is vertical, zero-point energy. A member may never have been made. Each ion has the lowest form that any start reached. Other isomers weren't searched for, and may lie lower. Thresholds of attachment aren't checked against measurements."], "members": [{"member": "e⁻ + HfCl2 → HfCl + Cl⁻", "note": "In the reference determinant of CCSD(T), HfCl2 is a mixture of spins (⟨S²⟩ is 0.51, against 0.00 for a pure singlet), which makes CCSD(T) and B2GP-PLYP-D3(BJ) less sure. In the reference determinant of B2GP-PLYP-D3(BJ), HfCl is a mixture of spins (⟨S²⟩ is 0.90, against 0.75 for a pure doublet), which makes B2GP-PLYP-D3(BJ) less sure.", "ωB97M-V": 1.67, "PBE0-D3(BJ)": 1.73, "r²SCAN-D4": 1.83, "B2GP-PLYP-D3(BJ)": 1.73, "CCSD(T)": 1.63}, {"member": "e⁻ + HfHCl2 → HfHCl + Cl⁻", "note": "In ωB97M-V, HfHCl is a mixture of spins (⟨S²⟩ is 0.26, against 0.00 for a pure singlet), and no energy is corrected for that.", "ωB97M-V": 1.72, "PBE0-D3(BJ)": 1.88, "r²SCAN-D4": 1.97, "B2GP-PLYP-D3(BJ)": 1.93, "CCSD(T)": 1.78}, {"member": "e⁻ + HfH2Cl2 → HfH2Cl + Cl⁻", "ωB97M-V": 1.95, "PBE0-D3(BJ)": 1.95, "r²SCAN-D4": 1.97, "B2GP-PLYP-D3(BJ)": 2.04, "CCSD(T)": 1.99}], "agreement": {"margin": 0.05, "all methods": {"on_each_member's_sign": {"agree": 3, "disagree": 0}, "on_each_pair's_order": {"agree": 1, "disagree": 0, "too_close_to_tell": 2}}, "PBE0-D3(BJ) against ωB97M-V": {"on_each_member's_sign": {"agree": 3, "disagree": 0}, "on_each_pair's_order": {"agree": 2, "disagree": 0, "too_close_to_tell": 1}, "mean_difference": 0.0733, "mean_absolute_difference_as_percent_of_the_mean_size": 4.1, "mean_absolute_difference_in_changes_between_members_as_percent_of_their_mean_size": 57.1}, "r²SCAN-D4 against ωB97M-V": {"on_each_member's_sign": {"agree": 3, "disagree": 0}, "on_each_pair's_order": {"agree": 1, "disagree": 0, "too_close_to_tell": 2}, "mean_difference": 0.143, "mean_absolute_difference_as_percent_of_the_mean_size": 8.1, "mean_absolute_difference_in_changes_between_members_as_percent_of_their_mean_size": 82.1}, "B2GP-PLYP-D3(BJ) against ωB97M-V": {"on_each_member's_sign": {"agree": 3, "disagree": 0}, "on_each_pair's_order": {"agree": 2, "disagree": 0, "too_close_to_tell": 1}, "mean_difference": 0.12, "mean_absolute_difference_as_percent_of_the_mean_size": 6.7, "mean_absolute_difference_in_changes_between_members_as_percent_of_their_mean_size": 53.6}, "CCSD(T) against ωB97M-V": {"on_each_member's_sign": {"agree": 3, "disagree": 0}, "on_each_pair's_order": {"agree": 2, "disagree": 0, "too_close_to_tell": 1}, "mean_difference": 0.02, "mean_absolute_difference_as_percent_of_the_mean_size": 2.6, "mean_absolute_difference_in_changes_between_members_as_percent_of_their_mean_size": 35.7}}}, {"quantity": "the threshold at 0 K of dissociative ionisation, in eV", "methods_and_checks": ["A threshold is the least energy that an electron has to bring for the parts at rest, with no barrier or resonance calculated, and a negative one means that the step gives out energy. Single points in PySCF, in a triple-zeta basis with diffuse functions (quadruple zeta for CCSD(T)), on ωB97X-D3(BJ) structures, with a shared spin–orbit shift and, unless the value is vertical, zero-point energy. A member may never have been made. Each ion has the lowest form that any start reached. Other isomers weren't searched for, and may lie lower. The check that follows covers only the members that are marked as within it. On 16 measured thresholds of dissociative ionisation (of halomethanes, three hydrides and three carbonyls), ωB97M-V is off by a mean of 0.25 eV (2.1%), which passes the limit of 3% that was set beforehand, as do its trends."], "members": [{"member": "e⁻ + HfCl2 → HfCl⁺ + Cl + 2 e⁻", "note": "In the reference determinant of CCSD(T), HfCl2 is a mixture of spins (⟨S²⟩ is 0.51, against 0.00 for a pure singlet), which makes CCSD(T) and B2GP-PLYP-D3(BJ) less sure. In ωB97M-V, HfCl⁺ is a mixture of spins (⟨S²⟩ is 0.39, against 0.00 for a pure singlet), and no energy is corrected for that.", "ωB97M-V": 12.24, "PBE0-D3(BJ)": 12.17, "r²SCAN-D4": 12.23, "B2GP-PLYP-D3(BJ)": 12.21, "CCSD(T)": 12.23}, {"member": "e⁻ + HfHCl2 → HfHCl⁺ + Cl + 2 e⁻", "ωB97M-V": 12.58, "PBE0-D3(BJ)": 12.53, "r²SCAN-D4": 12.66, "B2GP-PLYP-D3(BJ)": 12.57, "CCSD(T)": 12.58}, {"member": "e⁻ + HfH2Cl2 → HfH2Cl⁺ + Cl + 2 e⁻", "ωB97M-V": 12.94, "PBE0-D3(BJ)": 12.87, "r²SCAN-D4": 13.0, "B2GP-PLYP-D3(BJ)": 12.95, "CCSD(T)": 12.93}], "agreement": {"margin": 0.05, "all methods": {"on_each_member's_sign": {"agree": 3, "disagree": 0}, "on_each_pair's_order": {"agree": 3, "disagree": 0}}, "PBE0-D3(BJ) against ωB97M-V": {"on_each_member's_sign": {"agree": 3, "disagree": 0}, "on_each_pair's_order": {"agree": 3, "disagree": 0}, "mean_difference": -0.0633, "mean_absolute_difference_as_percent_of_the_mean_size": 0.5, "mean_absolute_difference_in_changes_between_members_as_percent_of_their_mean_size": 2.9}, "r²SCAN-D4 against ωB97M-V": {"on_each_member's_sign": {"agree": 3, "disagree": 0}, "on_each_pair's_order": {"agree": 3, "disagree": 0}, "mean_difference": 0.0433, "mean_absolute_difference_as_percent_of_the_mean_size": 0.4, "mean_absolute_difference_in_changes_between_members_as_percent_of_their_mean_size": 12.9}, "B2GP-PLYP-D3(BJ) against ωB97M-V": {"on_each_member's_sign": {"agree": 3, "disagree": 0}, "on_each_pair's_order": {"agree": 3, "disagree": 0}, "mean_difference": -0.01, "mean_absolute_difference_as_percent_of_the_mean_size": 0.1, "mean_absolute_difference_in_changes_between_members_as_percent_of_their_mean_size": 5.7}, "CCSD(T) against ωB97M-V": {"on_each_member's_sign": {"agree": 3, "disagree": 0}, "on_each_pair's_order": {"agree": 3, "disagree": 0}, "mean_difference": -0.00667, "mean_absolute_difference_as_percent_of_the_mean_size": 0.1, "mean_absolute_difference_in_changes_between_members_as_percent_of_their_mean_size": 1.4}}}, {"quantity": "the threshold at 0 K of dissociative attachment, with the electron on what remains, in eV", "methods_and_checks": ["A threshold is the least energy that an electron has to bring for the parts at rest, with no barrier or resonance calculated, and a negative one means that the step gives out energy. Single points in PySCF, in a triple-zeta basis with diffuse functions (quadruple zeta for CCSD(T)), on ωB97X-D3(BJ) structures, with a shared spin–orbit shift and, unless the value is vertical, zero-point energy. A member may never have been made. Each ion has the lowest form that any start reached. Other isomers weren't searched for, and may lie lower. Thresholds of attachment aren't checked against measurements."], "members": [{"member": "e⁻ + HfCl2 → HfCl⁻ + Cl", "note": "In the reference determinant of CCSD(T), HfCl2 is a mixture of spins (⟨S²⟩ is 0.51, against 0.00 for a pure singlet), which makes CCSD(T) and B2GP-PLYP-D3(BJ) less sure.", "ωB97M-V": 4.93, "PBE0-D3(BJ)": 4.74, "r²SCAN-D4": 4.8, "B2GP-PLYP-D3(BJ)": 4.88, "CCSD(T)": 4.78}, {"member": "e⁻ + HfHCl2 → HfHCl⁻ + Cl", "ωB97M-V": 4.36, "PBE0-D3(BJ)": 4.48, "r²SCAN-D4": 4.64, "B2GP-PLYP-D3(BJ)": 4.43, "CCSD(T)": 4.27}, {"member": "e⁻ + HfH2Cl2 → HfH2Cl⁻ + Cl", "note": "In ωB97M-V, HfH2Cl⁻ is a mixture of spins (⟨S²⟩ is 0.19, against 0.00 for a pure singlet), and no energy is corrected for that.", "ωB97M-V": 4.75, "PBE0-D3(BJ)": 4.72, "r²SCAN-D4": 4.75, "B2GP-PLYP-D3(BJ)": 4.85, "CCSD(T)": 4.62}], "agreement": {"margin": 0.05, "all methods": {"on_each_member's_sign": {"agree": 3, "disagree": 0}, "on_each_pair's_order": {"agree": 2, "disagree": 0, "too_close_to_tell": 1}}, "PBE0-D3(BJ) against ωB97M-V": {"on_each_member's_sign": {"agree": 3, "disagree": 0}, "on_each_pair's_order": {"agree": 2, "disagree": 0, "too_close_to_tell": 1}, "mean_difference": -0.0333, "mean_absolute_difference_as_percent_of_the_mean_size": 2.4, "mean_absolute_difference_in_changes_between_members_as_percent_of_their_mean_size": 54.4}, "r²SCAN-D4 against ωB97M-V": {"on_each_member's_sign": {"agree": 3, "disagree": 0}, "on_each_pair's_order": {"agree": 2, "disagree": 0, "too_close_to_tell": 1}, "mean_difference": 0.05, "mean_absolute_difference_as_percent_of_the_mean_size": 2.9, "mean_absolute_difference_in_changes_between_members_as_percent_of_their_mean_size": 71.9}, "B2GP-PLYP-D3(BJ) against ωB97M-V": {"on_each_member's_sign": {"agree": 3, "disagree": 0}, "on_each_pair's_order": {"agree": 2, "disagree": 0, "too_close_to_tell": 1}, "mean_difference": 0.04, "mean_absolute_difference_as_percent_of_the_mean_size": 1.6, "mean_absolute_difference_in_changes_between_members_as_percent_of_their_mean_size": 26.3}, "CCSD(T) against ωB97M-V": {"on_each_member's_sign": {"agree": 3, "disagree": 0}, "on_each_pair's_order": {"agree": 3, "disagree": 0}, "mean_difference": -0.123, "mean_absolute_difference_as_percent_of_the_mean_size": 2.6, "mean_absolute_difference_in_changes_between_members_as_percent_of_their_mean_size": 10.5}}}]}